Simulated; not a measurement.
{"formula": "Zn2AsPO7", "space_group": "Cm", "property": "dielectric response", "method": {"name": "r²SCAN perturbation theory, at 0 K", "program": "dft", "known_error": "In our tests against measurements, in r²SCAN, electronic permittivities of main-group and closed-shell compounds were typically 4% too high (65 crystals)."}, "notes": ["The indices and the reflectance, at normal incidence, hold well below the gap and above the vibrations, and the polarisability is by Clausius and Mossotti's relation. A single permittivity is a mean over directions, and the single index and the reflectance follow from the mean electronic permittivity. The principal indices are listed lowest first, and the birefringence is their spread.", "Tensors have x along a and y in the plane of a and b, and a Born tensor is that of the atom at its site's listed position, with a row for each direction of the field. An element's sites are numbered in the structure's order.", "The listed frequencies are harmonic, at Γ and transverse, with each degenerate set given once, and a negative one is imaginary. Stability away from Γ wasn't calculated.", "The remaining notes are on the crystal's structure and ground state.", "The gap in r²SCAN is typically 20 to 30% too narrow, by our tests."], "caution": "Some of these results are doubtful; see the notes after them.", "values": {"static_permittivity": null, "electronic_permittivity": 3.23, "ionic_permittivity": null, "refractive_index": 1.8, "principal_refractive_indices": [1.783, 1.794, 1.816], "birefringence": 0.033, "reflectance_below_the_gap": 0.081, "electronic_polarisability_Å3_per_formula_unit": 12.8, "static_permittivity_tensor": null, "electronic_permittivity_tensor": [[3.25, 0, 0.06], [0, 3.22, 0], [0.06, 0, 3.23]], "born_charges_e": [{"site": "Zn", "mean": 2.43, "tensor": [[2.32, -0.08, 0.15], [-0.24, 2.56, 0.11], [0.16, -0.03, 2.43]]}, {"site": "As", "mean": 3.88, "tensor": [[4.39, 0, -0.04], [0, 3.53, 0], [-0.2, 0, 3.73]]}, {"site": "P", "mean": 3.96, "tensor": [[4.29, 0, -0.26], [0, 3.7, 0], [-0.05, 0, 3.88]]}, {"site": "O1", "mean": -1.74, "tensor": [[-1.37, 0, -0.41], [0, -1.49, 0], [-0.36, 0, -2.35]]}, {"site": "O2", "mean": -2.06, "tensor": [[-3.87, 0, 0.96], [0, -1.01, 0], [0.8, 0, -1.29]]}, {"site": "O3", "mean": -1.97, "tensor": [[-2.07, 0, -0.83], [0, -1.55, 0], [-0.67, 0, -2.3]]}, {"site": "O4", "mean": -1.76, "tensor": [[-1.36, 0.05, 0.05], [0.02, -2.21, -0.71], [-0.01, -0.78, -1.72]]}, {"site": "O5", "mean": -1.71, "tensor": [[-1.64, -0.02, 0.09], [-0.06, -1.93, -0.55], [0.09, -0.55, -1.55]]}], "infrared_active_frequencies_cm-1": [-35, 97, 122, 144, 148, 168, 173, 198, 238, 285, 299, 315, 334, 335, 350, 363, 402, 445, 468, 469, 520, 575, 626, 809, 832, 850, 966, 1028, 1076, 1132], "permittivity_that_each_adds": null, "other_optical_frequencies_cm-1": [], "highest_polar_longitudinal_frequency_cm-1": 1193}, "structure": {"cell": {"a": 6.682, "b": 8.31, "c": 4.726, "beta": 106.42}, "sites": [["Zn", "4b", 0, 0.1927, 0], ["As", "2a", 0.258, 0, 0.6182], ["P", "2a", 0.6954, 0, 0.4389], ["O", "2a", 0.0975, 0, 0.2756], ["O", "2a", 0.5096, 0, 0.5876], ["O", "2a", 0.8853, 0, 0.7164], ["O", "4b", 0.1893, 0.3481, 0.2607], ["O", "4b", 0.2527, 0.1678, 0.8145]], "relaxed_in": "r²SCAN", "starting_structure": "a calculated one from the Open Quantum Materials Database"}, "ground_state": {"method": "r²SCAN", "program": "dft", "energy_above_hull_meV_per_atom": 13, "magnetic_order": "none"}, "notes_on_the_results": {"notes": ["The static permittivity is too unsure to count as a result. A vibration at Γ is imaginary, at 35i cm⁻¹, so in r²SCAN the crystal would distort, unless zero-point motion or heat holds it. The ions' response holds only at a minimum. Moving the atoms along the vibration at 35i cm⁻¹ would lower the space group to P1. From the electrons and the real vibrations alone, the static permittivity would be 7.70 along b, and from 7.74 to 15.3 in the plane of a and c, with a mean of 10.2. That leaves out a polar vibration that came out imaginary or at zero, so a real crystal's value may be far higher for a field along that vibration's dipole.", "The lowest optical vibration's kinetic energy is 66% O and 31% Zn, and the highest one's 59% O and 41% P.", "By site, the lowest vibration's kinetic energy is 40% O2, 31% Zn and 21% O4."]}, "run_times": {"this_property": ["r²SCAN DFPT Γ-point phonons, permittivity and Born charges with their ground state (11 atoms, 80 k-points, further k-points of its own for the field's response): 16 s on 16 vCPUs (AMD EPYC)."]}}